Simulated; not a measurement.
{"formula": "Sr2TiO3F2", "space_group": "P4/nmm", "property": "point defect", "of": {"defect": "O on F's site", "site": ["F", "2c", 0.25, 0.25, 0.5566]}, "method": {"name": "HSE06 supercell at one k-point, with the atoms held where r²SCAN left them after a search in PBEsol, and corrected for its size", "program": "VASP 6.6.1, with our DFT code for the band gap and the permittivities, and pydefect 0.10.1 for the correction", "known_error": "This sort of defect wasn't checked systematically, but donors' levels deeper than 0.1 eV were 0.3 eV from measured ones on average, and anion vacancies' 0.5 eV; it binds localised holes less deeply than our study in r²SCAN, by up to 2 eV in the widest gaps."}, "notes": ["Charges from +1 to −1 were calculated, in a supercell of 128 atoms whose images lie 10.7 Å apart. There, at one mean-value k-point, away from Γ, VASP relaxed eleven defect structures with PBEsol, and then, with r²SCAN, the best at each charge that the defect held. A relaxation stops, often at its first step in the second functional, once it is predicted to gain under 4 meV more in the first or 8 meV in the second, and that gain is counted. One that runs out of steps may have up to 50 meV left. The size correction (after Kumagai and Oba) uses a static permittivity of 10 to 22 by axis. Of two sites it is on the one that is lowest at a charge of −1, by 0.96 eV in PBEsol. Its other charges were started only there, and on another site its levels may differ.", "Only the nearest neighbours are listed, so longer bonds may be left out.", "In such a compound of Ti, HSE06's gap may be too wide as well as too narrow, and the levels' depths err with it.", "The remaining notes are on the crystal's structure and ground state.", "The gap in r²SCAN is typically 20 to 30% too narrow, by our tests."], "structure": {"origin_choice": 2, "cell": {"a": 3.778, "c": 15.694}, "sites": [["Sr", "2c", 0.25, 0.25, 0.0967], ["Sr", "2c", 0.25, 0.25, 0.3966], ["Ti", "2c", 0.25, 0.25, 0.7372], ["O", "2c", 0.25, 0.25, 0.8484], ["O", "4f", 0.75, 0.25, 0.2948], ["F", "2a", 0.75, 0.25, 0], ["F", "2c", 0.25, 0.25, 0.5566]], "relaxed_in": "r²SCAN", "starting_structure": "a calculated one from the Materials Cloud three-dimensional crystals database, as copied in the data set Massive Atomic Diversity"}, "values": {"host_band_gap_eV": 3.96, "stable_charges": [0, -1], "further_charges_may_be_stable": true, "transition_levels": [{"charges": "0/-1", "above_valence_band_eV": 0.61, "below_conduction_band_eV": 3.35}]}, "ground_state": {"method": "r²SCAN", "program": "our DFT code", "energy_above_hull_meV_per_atom": 75, "magnetic_order": "none"}, "notes_on_the_results": {"notes": ["VASP then ran HSE06 on two of the defect's structures and on the perfect cell, with the atoms held. Those are the states that were stable in r²SCAN or might become so, and the hybrid hasn't tested any other charge. The valence-band top is the perfect cell's highest level, moved by r²SCAN's step from its k-point to the true top, and the gap of 4.0 eV is HSE06's by our DFT code.", "As the Fermi level rises through the gap, the defect's charge goes from 0 to −1. (0/−1) lies 0.61 eV above the valence-band top and 3.35 eV below the conduction-band bottom. No positive state was found to be stable in the gap (but no starting structure put a second hole into the first one's distortion).", "Counting from the valence-band top, the study from r²SCAN's energies, in the same gap, has (0/−1) at 0.93 eV. That study's energy at a charge of 0 isn't plain r²SCAN's, whose self-interaction tends to spread a carrier. The trapped hole's energy is taken from its orbital, as calculated in the same structure without that carrier.", "At a charge of −1, it has 5 Sr at 2.52 to 2.62 Å, 1 Ti at 2.64 Å and 4 O at 2.97 Å, where F had 5 Sr at 2.51 to 2.77 Å, 1 Ti at 2.83 Å and 4 O at 3.00 Å. At a charge of 0, with one unpaired electron and 85% of the atoms' spin on one O, it has 5 Sr at 2.51 to 2.77 Å, 1 Ti at 2.86 Å and 4 O at 2.97 to 3.03 Å, where F had 5 Sr at 2.51 to 2.77 Å, 1 Ti at 2.83 Å and 4 O at 3.00 Å.", "With self-interaction taken out, the study in r²SCAN traps a hole 0.93 eV from the valence-band top, at a charge of 0. Methods can differ by half an eV or more on such a carrier, even on one structure."]}, "run_times": {"this_property": ["Our DFT code, r²SCAN single point (16 atoms, 36 k-points): 7 s on 4 vCPUs (AMD EPYC).", "Our DFT code, HSE06 single point with band energies (16 atoms, 36 k-points, bands at 2 k-points): 45 s on 16 vCPUs (AMD EPYC).", "Our DFT code, r²SCAN single point with band energies (16 atoms, 98 k-points, bands at 4 k-points): 12 s on 4 vCPUs (AMD EPYC).", "Our DFT code, r²SCAN DFPT Γ-point phonons, permittivity and Born charges with their ground state (16 atoms, 36 k-points, further k-points of its own for the field's response): 26 s on 16 vCPUs (AMD EPYC).", "pydefect, finite-size charge corrections, 18 runs: 2 to 5 s each on 4 vCPUs, summing to 57 s.", "Its runs, timed or not, include those on the perfect crystal, and the semilocal search for the defect's structures."]}}